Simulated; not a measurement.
{"formula": "Na2Cu(CO3)2", "space_group": "P2_1/c", "property": "surface energy and band edges", "of": {"face": "(1 0 0)", "termination": "NaO, with O at 0.80 Å beneath it as cut"}, "method": {"name": "r²SCAN on a slab, with HSE06 for the band edges that are marked so", "program": "dft", "known_error": "Magnets with a gap are untested, and on ten faces of other crystals ionisation energies were on average 0.8 eV too low in r²SCAN and 0.4 eV off in HSE06, and up to 1.7 and 1.1 too low."}, "notes": ["The slab was started in the crystal's magnetic order, and no other was tried at the face.", "The band edges are the crystal's own, and leave out the face's states in the gap.", "The moments are sizes, for each element's outermost atoms, however deep those lie. Each is within a sphere whose radius is about 0.4 of its atom's shortest bond, so a change in that bond at the face changes the value by that alone.", "The cut breaks 24.2 Na–O (2.41 to 2.61 Å) bonds per nm², for the two new faces together.", "The slab's atoms weren't shaken in DFT, so any distortion that orders the orbitals at the face may have been missed. In our tests with a U on six faces whose ions have a choice of orbitals, shaking lowered two surface energies, by 12 and 23%.", "The slab is bare and stoichiometric. A learned potential (PET-OMat) chose its cut and starting positions, from which r²SCAN relaxed it, with its middle held. A reconstruction may have been missed.", "The remaining notes are on the crystal's structure and ground state.", "r²SCAN can choose the wrong magnetic order, or give one to a crystal that really has none."], "caution": "The crystal's structure or ground state is in some doubt; see the notes after the results.", "values": {"surface_energy_J_per_m2": 0.52, "ionisation_energy_eV": 5.82, "electron_affinity_eV": 4.3, "ionisation_energy_hse06_eV": 7.06, "electron_affinity_hse06_eV": 3.33, "gap_at_face_eV": 1.32, "filled_surface_states_above_valence_top_eV": 0.21, "tensile_surface_stress_averaged_over_directions_N_per_m": -0.4, "outer_atoms_move_out_from_slab_middle_A": {"Na": -0.45, "O": -0.2}, "moment_within_spheres_of_topmost_atoms_μB": {"Cu": 0.66}, "their_moment_within_spheres_in_the_crystal_μB": {"Cu": 0.66}}, "structure": {"cell": {"a": 5.638, "b": 8.072, "c": 6.148, "beta": 115.17}, "sites": [["Na", "4e", 0.3632, 0.0923, 0.684], ["Cu", "2a", 0, 0, 0], ["C", "4e", 0.1934, 0.7319, 0.8698], ["O", "4e", 0.0214, 0.2227, 0.1196], ["O", "4e", 0.2144, 0.5751, 0.8264], ["O", "4e", 0.3776, 0.6681, 0.4036]], "relaxed_in": "r²SCAN", "starting_structure": "a measured one from the Crystallography Open Database", "slab": {"atoms": 88, "thickness_A": 20.4, "surface_cell": {"a": 6.15, "b": 8.07, "gamma": 90.0}}}, "ground_state": {"method": "r²SCAN", "program": "dft", "energy_above_hull_meV_per_atom": 0, "magnetic_order": "ferromagnetic", "kind_of_order_is_decided_in_this_method": false}, "notes_on_the_results": {"notes": ["The remaining notes are on the crystal's structure and ground state.", "The magnetic order is undecided, since the lowest states are too close to rank with confidence.", "The gap depends on the order: in r²SCAN and on the same k-points, another state, with opposed spins and no net moment, has a gap that is 0.09 eV wider.", "Without a U, the gap in r²SCAN of a compound with moments on an open d shell can be several times too narrow."]}, "run_times": {"this_property": ["The learned potential PET-OMat, first guess at the structure, which DFT may not use (22 atoms): 11 s on 4 vCPUs (AMD EPYC).", "The learned potential PET-OMat, screening and relaxations of candidate slabs, 4 runs: from 2.1 min (at most 96 atoms, 1 face) to 9.7 min (at most 96 atoms, 13 faces) on 16 vCPUs, summing to 19 min.", "r²SCAN relaxation in a fixed cell, 6 runs (spin-polarised, cell with vacuum): from 74 s (88 atoms, 6 k-points, 6 steps) to 3.9 min (176 atoms, 4 k-points, 7 steps) on 16 vCPUs (Intel Xeon), summing to 14 min.", "r²SCAN single point, 12 runs (spin-polarised): from 12 s (22 atoms, 60 k-points) to 4.6 min (176 atoms, 6 k-points, cell with vacuum) on 16 vCPUs (Intel Xeon), summing to 13 min.", "r²SCAN single point with band energies, 3 runs (spin-polarised, cell with vacuum): from 3.0 min (66 atoms, 12 k-points, bands at 22 k-points) to 11 min (176 atoms, 6 k-points, bands at 14 k-points) on 16 vCPUs (Intel Xeon), summing to 18 min.", "r²SCAN single point with band energies (22 atoms, 32 k-points, bands at 1 k-point, spin-polarised): 39 s on 4 vCPUs (Intel Xeon).", "HSE06 single point with band energies (22 atoms, 32 k-points, bands at 1 k-point, spin-polarised): 57 s on 16 vCPUs (AMD EPYC).", "HSE06 single point, 3 runs (spin-polarised, cell with vacuum): from 2.7 min (66 atoms, 4 k-points) to 5.0 min (110 atoms, 2 k-points) on 16 vCPUs (Intel Xeon), summing to 11 min.", "Together these used 20 vCPU-hours.", "These runs were for 3 cuts of its faces together."]}}